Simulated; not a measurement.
{"formula": "LaPd2GaGe", "space_group": "P4/nmm", "property": "relaxed structure and formation energy", "method": {"name": "r²SCAN", "program": "dft", "known_error": "On alloys and other crystals with few anions or none in our tests, it missed measured formation enthalpies by 0.05 eV per atom and volumes by 1.5% on average. Its competing phases and elements may have used any of our builds. Put on one zero, their energies agreed within 0.13 meV per atom in nine of ten, but about one magnetic run in fifty ended in another state."}, "notes": ["A learned potential took the relaxation's first steps, and DFT finished it. No distortion of lower symmetry was looked for, except any that an order of spins or orbitals brings, so the crystal may be unstable against one.", "The hull is built from a list of measured and predicted phases of these elements, in the same method. Most of those were relaxed by a learned potential and then loosely by DFT, which in a few left the potential's cell as it was.", "In our tests the cohesive energies of 22 transition metals missed by 0.4 eV per atom on average, and a compound carries its elements' errors in proportion.", "The states at the Fermi level are averaged over about 0.1 eV.", "A label such as Pd1 counts that element's sites, in the structure's order.", "Our list of phases has no other structure of this formula, so none was compared."], "structure": {"origin_choice": 2, "cell": {"a": 4.364, "c": 10.234}, "sites": [["La", "2c", 0.25, 0.25, 0.2484], ["Pd", "2a", 0.75, 0.25, 0], ["Pd", "2c", 0.25, 0.25, 0.6291], ["Ga", "2b", 0.75, 0.25, 0.5], ["Ge", "2c", 0.25, 0.25, 0.8716]], "relaxed_in": "r²SCAN", "before_relaxation": {"source": "a guess, made by putting other elements into another crystal's structure, and relaxing or resizing it with learned potentials", "space_group": "P4/nmm", "origin_choice": 2, "cell": {"a": 4.341, "c": 10.3}, "sites": [["La", "2c", 0.25, 0.25, 0.2471], ["Pd", "2a", 0.75, 0.25, 0], ["Pd", "2c", 0.25, 0.25, 0.629], ["Ga", "2b", 0.75, 0.25, 0.5], ["Ge", "2c", 0.25, 0.25, 0.8708]]}}, "values": {"formation_energy_eV_per_atom": -0.894, "energy_above_hull_meV_per_atom": 0, "cohesive_energy_eV_per_atom": 4.66, "band_gap_eV": 0.0, "states_at_fermi_level_per_eV_per_atom": 0.67, "unenhanced_sommerfeld_coefficient_mJ_per_K2_per_mol_of_atoms": 1.57, "density_g_per_cm3": 8.42, "volume_Å3_per_atom": 19.49, "magnetic_order": "none", "dimensions_of_bonding": 3, "is_polar": false, "nearest_neighbours_Å": {"Pd–Ge": 2.48, "Pd–Ga": 2.55, "La–Ge": 3.32}, "neighbours": {"La": "4 Ge at 3.32 Å, 8 Pd (4 at 3.33 and 4 at 3.35 Å) and 4 Ga at 3.37 Å [1 more Ge at 3.86 Å]", "Pd1": "4 Ge at 2.55 Å, 4 Pd at 3.09 Å and 4 La at 3.35 Å", "Pd2": "1 Ge at 2.48 Å, 4 Ga at 2.55 Å and 4 La at 3.33 Å", "Ga": "4 Pd at 2.55 Å, 4 Ga at 3.09 Å and 4 La at 3.37 Å", "Ge": "5 Pd (1 at 2.48 and 4 at 2.55 Å) and 4 La at 3.32 Å [1 more La at 3.86 Å]"}, "lowest_mixture_of_other_formulas": [{"formula": "La3Pd4Ge4", "space_group": "Immm", "share_of_atoms": 0.314, "formation_energy_eV_per_atom": -0.966, "structure_is_from": "the Materials Project"}, {"formula": "La2Pd4GaGe3", "space_group": "P-4m2", "share_of_atoms": 0.286, "formation_energy_eV_per_atom": -0.896, "structure_is_from": "Alexandria"}, {"formula": "LaPd6Ga4", "space_group": "P-6m2", "share_of_atoms": 0.209, "formation_energy_eV_per_atom": -0.795, "structure_is_from": "Alexandria"}, {"formula": "La2Pd3Ga5", "space_group": "Ibam", "share_of_atoms": 0.191, "formation_energy_eV_per_atom": -0.854, "structure_is_from": "Alexandria"}], "energy_above_that_mixture_meV_per_atom": -5}, "notes_on_the_results": {"notes": ["The formation energy is relative to double hcp La, fcc Pd (ferromagnetic in r²SCAN, unlike the real metal; the moments lower that metal by about 10 meV per Pd atom), α-Ga and diamond Ge.", "The relaxed crystal is itself among the listed phases, one built by analogy with a form of LaAu₂GaGe.", "No lower state came from starting with parallel or opposed spins."]}, "run_times": {"relaxation_and_ground_state": ["The learned potential PET-MAD, first guess at the structure, which DFT may not use (10 atoms): 10 s on 4 vCPUs (Intel Xeon).", "r²SCAN single point, 8 runs (10 atoms): from 8 s (196 k-points, light settings) to 24 s (192 k-points, spin-polarised, light settings) on 4 vCPUs (AMD EPYC), summing to 2.2 min.", "r²SCAN single point, 4 runs (20 atoms, spin-polarised, light settings): from 14 s (98 k-points) to 20 s (96 k-points) on 16 vCPUs (AMD EPYC), summing to 67 s.", "r²SCAN relaxation (10 atoms, 196 k-points, 5 steps): 19 s on 4 vCPUs (AMD EPYC).", "r²SCAN single point with band energies (10 atoms, 256 k-points, bands at 115 k-points): 13 s on 16 vCPUs (AMD EPYC).", "Together these used 32 vCPU-minutes."]}}